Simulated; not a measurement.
{"property": "energy of a planar fault", "host": "BP", "host_structure": "zinc-blende", "fault": "antiphase boundary on (1 1 0)", "series": ["The antiphase boundary on (1 1 0) in zinc-blende crystals", "Planar faults in zinc-blende BP"], "definition": "The energy is the excess over the perfect crystal, for each unit of the fault's area. The two elements change places across the boundary, so that as built like atoms bond, as many of each.", "method": "r²SCAN, with plane waves and PAW, in a periodic cell of 76 atoms with no vacuum, and two boundaries in its 61 Å. The learned potential PET-MAD relaxed 4 shaken starts, and 4 in cells doubled in the plane. r²SCAN relaxed the ideal structure, the potential's lowest and a shake of the best, with the atoms and the cell's third vector free. No atom was added or removed. The plane waves faded out smoothly about a cutoff of 300 eV, with Gaussian smearing of 0.01 eV, and energies are taken to zero width. It was relaxed on 8×6×1 k-points, and its energy is on 14×10×1. The DFT code's search for lower electronic states ran on each final structure, and included magnetic ones. HSE06, PBEsol and LDA repeated it as single points on r²SCAN's structures, at 300, 300 and 300 eV. The structures were scaled by 0.996 for PBEsol and 0.990 for LDA, which brings the pure host to that functional's own volume. HSE06 took the coarser mesh, and its energies add r²SCAN's change from that to the finer one. TASK gave band edges alone. There is no spin–orbit coupling, and no vibration or temperature. Neighbours are listed out to 2.40 Å, or to 1.22 times the nearest one's distance if that is more.", "known_errors": "Boundaries of this sort haven't been checked against measurements. Cells half as long again moved 14 faults' energies by 1.2 mJ/m² (0.5%) on average, and at most by 9 (2.5%). A search with about three times the starts changed none of 19 boundaries drawn at random.", "fault_energy_mJ_per_m2": {"r2SCAN": 567, "HSE06": 581, "PBEsol": 533, "LDA": 550}, "agreement": "The methods agree on the sign. They span 48, or 9% of their mean size.", "band_edges": {"about": "These are one-electron levels of the repeated cell, with no exciton. Each shift is from the perfect crystal's edge, aligned by the atoms' potentials midway between faults, and a narrowing over the gap means that the bands overlap. r²SCAN looked for the edges at the crystal's valleys and along lines of the plane's zone, and the other functionals took its best k-points, which are in the cell's first two reciprocal vectors. A share is a level's within 4 Å of a fault's middle, where 21% of the atoms lie. A level that the fault binds weakly or repels depends on the faults' spacing. A shift away from the gap comes from the repetition, and a lone fault has none. Against 12 measured falls of an exciton's energy at stacking faults, HSE06's narrowing had a median error of 23% (0.03 eV). It was within 15% for six of seven faults in 4H-SiC and 78% too large for the (4,1) fault, and 31 to 52% too small in GaN, ZnO and GaAs. Other boundaries' levels weren't checked. Cells half as long again moved five narrowings by 0.02 eV (14%) on average, and more than doubled 3C-SiC's, which is polar.", "HSE06": {"perfect_gap_eV": 1.96, "narrowing_eV": 0.17, "last_filled_level": {"shift_eV": 0.032, "share_near_a_fault": 0.25, "k_in_the_plane": [0.0, 0.0]}, "first_empty_level": {"shift_eV": -0.138, "share_near_a_fault": 0.49, "k_in_the_plane": [0.425, 0.0]}}, "r2SCAN": {"perfect_gap_eV": 1.41, "narrowing_eV": 0.165, "last_filled_level": {"shift_eV": 0.03, "share_near_a_fault": 0.24, "k_in_the_plane": [0.0, 0.0]}, "first_empty_level": {"shift_eV": -0.135, "share_near_a_fault": 0.49, "k_in_the_plane": [0.425, 0.0]}}, "TASK": {"perfect_gap_eV": 1.479, "narrowing_eV": 0.169, "last_filled_level": {"shift_eV": 0.028, "share_near_a_fault": 0.23, "k_in_the_plane": [0.0, 0.0]}, "first_empty_level": {"shift_eV": -0.142, "share_near_a_fault": 0.48, "k_in_the_plane": [0.425, 0.0]}}, "agreement_on_the_narrowing": "The methods agree on the sign. They span 0.005, or 3% of their mean size."}, "at_the_fault_r2SCAN": {"energy_for_each_cell_of_the_plane_meV": 515.4, "area_of_that_cell_ang2": 14.55, "on_the_coarser_mesh_mJ_per_m2": 568, "expansion_along_the_normal_ang": 0.003, "nearest_inequivalent_atoms": [{"element": "P", "height_ang": -4.02, "neighbours_ang": "4 B at 1.964", "bader_charge_e": -0.69}, {"element": "B", "height_ang": -4.0, "neighbours_ang": "4 P at 1.967", "bader_charge_e": 0.68}, {"element": "B", "height_ang": -2.42, "neighbours_ang": "1 P at 1.952, 3 P at 1.964", "bader_charge_e": 0.7}, {"element": "P", "height_ang": -2.39, "neighbours_ang": "2 B at 1.964, 1 B at 1.969, 1 B at 1.983", "bader_charge_e": -0.68}, {"element": "P", "height_ang": -0.87, "neighbours_ang": "1 B at 1.952, 2 B at 1.961, 1 P at 2.190", "bader_charge_e": -0.66}, {"element": "B", "height_ang": -0.74, "neighbours_ang": "1 B at 1.760, 2 P at 1.961, 1 P at 1.983", "bader_charge_e": 0.65}]}, "starts_on_the_coarser_mesh_r2SCAN": [{"start": "the ideal structure", "atoms": 76, "energy_mJ_per_m2": 568, "sideways_move_from_the_ideal_ang": 0.1, "ended": "as the one given"}, {"start": "the potential's lowest", "atoms": 76, "energy_mJ_per_m2": 568, "sideways_move_from_the_ideal_ang": 0.11}, {"start": "a shake of the best", "atoms": 76, "energy_mJ_per_m2": 568, "sideways_move_from_the_ideal_ang": 0.1}], "perfect_crystal_r2SCAN": {"space_group": "F-43m (216)", "unstrained_cell_to_which_the_indices_refer": {"a_ang": 4.536, "b_ang": 4.536, "c_ang": 4.536, "alpha": 90.0, "beta": 90.0, "gamma": 90.0}, "bulk_modulus_at_fixed_shape_and_sites_GPa": 169, "unstrained_gap_eV": 1.41, "atoms": [{"element": "B", "neighbours_ang": "4 P at 1.964", "bader_charge_e": 0.68}, {"element": "P", "neighbours_ang": "4 B at 1.964", "bader_charge_e": -0.68}]}, "structure_r2SCAN": {"space_group": "Pmma (51)", "cell_ang": [[3.208, 0.0, 0.0], [0.0, 4.536, 0.0], [0.0, 0.0, 60.952]], "atoms_ang": ["B 1.604 2.217 0.799", "P 0.000 3.351 0.799", "B 0.000 -0.051 2.403", "P 1.604 1.083 2.403", "B 1.604 2.217 4.007", "P 0.000 3.351 4.007", "B 0.000 -0.052 5.610", "P 1.604 1.082 5.611", "B 1.604 2.217 7.216", "P 0.000 3.351 7.214", "B 0.000 -0.051 8.816", "P 1.604 1.083 8.821", "B 1.604 2.215 10.429", "P 0.000 3.350 10.416", "B 0.000 -0.047 12.015", "P 1.604 1.086 12.043", "B 1.604 2.181 13.696", "P 0.000 3.302 13.565", "P 0.000 0.100 15.301", "B 1.604 1.221 15.171", "P 1.604 2.316 16.824", "B 0.000 3.449 16.851", "P 0.000 0.052 18.450", "B 1.604 1.188 18.438", "P 1.604 2.320 20.046", "B 0.000 3.453 20.051", "P 0.000 0.052 21.653", "B 1.604 1.186 21.651", "P 1.604 2.320 23.255", "B 0.000 3.454 23.256", "P 0.000 0.052 24.860", "B 1.604 1.186 24.859", "P 1.604 2.320 26.464", "B 0.000 3.454 26.464", "P 0.000 0.051 28.068", "B 1.604 1.185 28.067", "P 1.604 2.319 29.671", "B 0.000 3.453 29.671", "P 0.000 0.051 31.275", "B 1.604 1.185 31.275", "P 1.604 2.320 32.879", "B 0.000 3.454 32.879", "P 0.000 0.052 34.482", "B 1.604 1.186 34.483", "P 1.604 2.320 36.087", "B 0.000 3.454 36.086", "P 0.000 0.052 37.690", "B 1.604 1.186 37.692", "P 1.604 2.320 39.297", "B 0.000 3.453 39.292", "P 0.000 0.052 40.892", "B 1.604 1.188 40.905", "P 1.604 2.316 42.519", "B 0.000 3.449 42.491", "P 0.000 0.100 44.041", "B 1.604 1.221 44.172", "B 1.604 2.181 45.646", "P 0.000 3.302 45.777", "B 0.000 -0.047 47.327", "P 1.604 1.086 47.300", "B 1.604 2.215 48.913", "P 0.000 3.350 48.926", "B 0.000 -0.051 50.527", "P 1.604 1.083 50.521", "B 1.604 2.217 52.127", "P 0.000 3.351 52.129", "B 0.000 -0.052 53.732", "P 1.604 1.082 53.731", "B 1.604 2.217 55.335", "P 0.000 3.351 55.336", "B 0.000 -0.051 56.939", "P 1.604 1.083 56.939", "B 1.604 2.217 58.543", "P 0.000 3.351 58.543", "B 0.000 -0.051 60.147", "P 1.604 1.083 60.147"]}, "run_times": ["r²SCAN relaxation of the perfect crystal, in the DFT code (2 atoms): 7 s on 8 vCPUs (AMD EPYC).", "a search of a boundary's structures on the learned potential PET-MAD (76 atoms): 71 s on 16 vCPUs (AMD EPYC).", "r²SCAN relaxation of a fault, with single points of it and of the perfect crystal, in the DFT code (76 atoms): 877 s on 16 vCPUs (AMD EPYC 9755).", "HSE06 single points on r²SCAN's structures, in the DFT code (76 atoms): 21 s on one H100.", "PBEsol search for the perfect crystal's volume, in the DFT code (2 atoms): 4 s on 8 vCPUs (AMD EPYC).", "PBEsol single points on r²SCAN's structures, in the DFT code, 2 runs (76 atoms): 46 to 73 s each on 16 vCPUs (Intel Xeon 6975P-C, Intel Xeon Platinum 8488C).", "LDA search for the perfect crystal's volume, in the DFT code (2 atoms): 3 s on 8 vCPUs (AMD EPYC).", "LDA single points on r²SCAN's structures, in the DFT code, 2 runs (76 atoms): 41 to 58 s each on 16 vCPUs (AMD EPYC 9755, Intel Xeon 6975P-C).", "TASK single points on r²SCAN's structures, in the DFT code, 2 runs (76 atoms): 118 to 208 s each on 16 vCPUs (Intel Xeon 6975P-C)."]}